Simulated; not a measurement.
{"formula": "Mg2Sn", "space_group": "Fm-3m", "property": "point defect", "of": {"defect": "C on Sn's site"}, "method": {"name": "r²SCAN supercell at one k-point, searched from several starting structures in PBEsol, corrected for its size, and set against HSE06's band edges", "program": "VASP 6.6.1, with our DFT code for the band edges and the permittivity, and pydefect 0.10.1 for the correction"}, "notes": ["Aligned by the mean electrostatic potential, HSE06's valence-band top lies 0.12 eV below r²SCAN's, and its conduction-band bottom 0.10 eV below r²SCAN's, whose gap is 0.17 eV with the supercell's settings. Unless it is said below, a deep level stays put while those edges move, so its depth changes by that edge's shift.", "An electron that might trap itself beside it wasn't sought. Only the nearest neighbours are listed, so longer bonds may be left out.", "The values leave out spin–orbit coupling.", "The remaining notes are on the crystal's structure and ground state.", "With spin–orbit coupling a gap in r²SCAN is usually too narrow, so it needn't be nearer the real one than the gap without."], "caution": "The crystal's structure or ground state is in some doubt; see the notes after the results.", "structure": {"cell": {"a": 6.76}, "sites": [["Mg", "8c", 0.25, 0.25, 0.25], ["Sn", "4a", 0, 0, 0]], "relaxed_in": "r²SCAN", "starting_structure": "a measured one from the Crystallography Open Database"}, "values": {"host_band_gap_eV": 0.2, "stable_charges": [0], "transition_levels": [], "formation_energy_with_fermi_level_at_valence_band_top_eV": {"0": 2.46}, "formation_energy_with_fermi_level_in_mid_gap_eV": 2.46, "growth_for_these_energies": {"favours_the_defect": "most", "chemical_potentials_from_elements_at_0_K_eV": {"C": 0.0, "Sn": -0.78}, "in_equilibrium_with": ["elemental C", "elemental Mg"]}}, "ground_state": {"method": "r²SCAN", "program": "our DFT code", "energy_above_hull_meV_per_atom": 0, "magnetic_order": "none"}, "notes_on_the_results": {"notes": ["Charges from +2 to −2 were calculated, in a supercell of 48 atoms whose images lie 11.7 Å apart. There, at one mean-value k-point, away from Γ, VASP relaxed 14 defect structures with PBEsol, and then, with r²SCAN, the best at each charge that the defect held. A relaxation stops, often at its first step in the second functional, once it is predicted to gain under 4 meV more in the first or 8 meV in the second, and that gain is counted. One that runs out of steps may have up to 50 meV left. The size correction (after Kumagai and Oba) uses a static permittivity of 22.", "The defect is neutral at every Fermi level, with no level in the gap.", "At a charge of 0, it has 8 Mg at 2.57 to 2.64 Å, where Sn had 8 Mg at 2.93 Å.", "The remaining notes are on the crystal's structure and ground state.", "In r²SCAN, a gap as narrow as this crystal's is often half the real one, or less."], "on_the_method": {"known_error": "This sort of defect wasn't checked systematically, but donors' levels deeper than 0.1 eV were 0.4 eV from measured ones on average, and anion vacancies' 0.6 eV; formation energies were 0.5 eV off for Schottky and Frenkel pairs, nearly all in halides, and a like calculation of neutral oxygen vacancies was 0.8 eV off."}}, "run_times": {"this_property": ["Our DFT code, r²SCAN single point (3 atoms, 5×5×5 k-mesh): 3 s on 4 vCPUs (Intel Xeon 6975P-C).", "Our DFT code, HSE06 single point with band energies (3 atoms, 6×6×6 k-mesh, bands at 2 k-points): 15 s on 16 vCPUs (Intel Xeon).", "Our DFT code, r²SCAN single point with band energies (3 atoms, 6×6×6 k-mesh, bands at 4 k-points): 3 s on 4 vCPUs (AMD EPYC).", "Our DFT code, r²SCAN DFPT Γ-point phonons, permittivity and Born charges with their ground state (3 atoms, 6×6×6 k-mesh, 9×9×9 k-mesh for the density and further k-points of its own for the field's response): 38 s on 4 vCPUs (AMD EPYC).", "pydefect, finite-size charge corrections, 11 runs: 2 to 3 s each on 4 vCPUs (AMD EPYC), summing to 25 s.", "Its runs, timed or not, include those on the perfect crystal, and any on an element, but not those behind its hull of competing phases."]}}